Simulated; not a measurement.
{"formula": "KSbF6", "space_group": "Ia-3", "property": "orbital make-up of the electronic states", "method": {"name": "r²SCAN, with Löwdin's projections of the states", "program": "our DFT code", "known_error": "In our tests on 61 crystals, our DFT code and VASP agreed within 0.05 eV on a centre and 1 point on a share nine times in ten, but another choice of orbitals often changes a share by 10 to 60% of itself, and typically moves a centre by 0.1 eV, or by 0.3 for an early metal's d and 0.7 for a metal's p."}, "notes": ["Our DFT code projects the states on free atoms' orbitals, made orthogonal by Löwdin's method, and our own script averages over energy, so counts and shares are approximate.", "A shell's centre is the mean energy of the middle 80% of its filled states, over all its element's atoms, and its marks are the means around their 10% and 90% points. Its count includes its share of the bonds, so a formally empty shell has one too.", "What a shell has below the lowest energy that is counted, as in the 2s bands of N, O and F, is left out, so its count can be short.", "Energies are from the valence-band top, and states are counted down to −12 eV, or −17 for K 3p and Sb 5s. A shell may have gaps between its marks, so its centre is a mean and needn't be a level. Weight in a distant band can pull a mark far out, and the centre too.", "The shares of the highest filled and the lowest empty state are means over any states that are degenerate with them. Those within 0.3 eV can differ, since a flatter band nearby can outweigh that state.", "The rest of the states lies in shells that aren't named, such as most elements' outer s, or in no orbital, as between the atoms. At the lowest empty state it is so large that the named shells are a poor description. Most metals' empty p shells aren't projected on, so their neighbours' counts and shares take in part of that weight.", "These states are calculated without spin–orbit coupling, which would split Sb 5p.", "The remaining notes are on the crystal's structure and ground state.", "The gap of a halide in r²SCAN is typically 25 to 35% too narrow, by our tests."], "structure": {"cell": {"a": 10.147}, "sites": [["K", "8a", 0, 0, 0], ["Sb", "8b", 0.25, 0.25, 0.25], ["F", "48e", 0.109, 0.1426, 0.3088]], "relaxed_in": "r²SCAN", "starting_structure": "a calculated one from the Materials Project"}, "values": {"filled_shells": {"K 3p": {"electrons_per_atom": 6.0, "centre_eV": -8.4, "lower_mark_eV": -8.5, "upper_mark_eV": -8.3}, "Sb 5s": {"electrons_per_atom": 0.6, "centre_eV": -6.34, "lower_mark_eV": -6.4, "upper_mark_eV": -6.3}, "Sb 5p": {"electrons_per_atom": 0.8, "centre_eV": -3.28, "lower_mark_eV": -3.4, "upper_mark_eV": -2.3}, "F 2p": {"electrons_per_atom": 5.6, "centre_eV": -1.16, "lower_mark_eV": -3.5, "upper_mark_eV": -0.1}}, "shares_within_0.3_eV_of_the_valence_band_top_percent": {"F 2p": 100}, "shares_within_0.3_eV_of_the_conduction_band_bottom_percent": {"Sb 5s": 36, "F 2p": 29, "the rest": 35}, "shares_of_the_highest_filled_state_percent": {"F 2p": 100}, "shares_of_the_lowest_empty_state_percent": {"Sb 5s": 32, "F 2p": 26, "the rest": 42}}, "ground_state": {"method": "r²SCAN", "program": "our DFT code", "energy_above_hull_meV_per_atom": 0, "magnetic_order": "none"}, "notes_on_the_results": {"notes": ["The highest energy at which K 3p holds most of the states is −8.32 eV, and the next band begins 1.85 eV above that."]}, "run_times": {"this_property": ["Our DFT code, r²SCAN single point with density of states (32 atoms, 4×4×4 k-mesh, 8×8×8 k-mesh for the density of states): 26 s on 16 vCPUs (AMD EPYC)."]}}